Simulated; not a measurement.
{"formula": "Cs6AtBr5", "space_group": "C2/m", "property": "band gap", "method": {"name": "HSE06, without phonons or spin–orbit coupling, but for the values that name the coupling", "program": "dft", "known_error": "We have no test against measurement on compounds of At, and in our tests on ten ionic halides to which it gave 4 to 6 eV, HSE06 was 1.1 to 2.6 eV narrower than the measured band gap."}, "notes": ["The change that spin–orbit coupling makes to the gap is from HSE06 made self-consistent with it.", "The remaining notes are on the crystal's structure and ground state.", "Nearly all the compounds of At from which the hull is built are copies of like elements' compounds, so a missing competing phase is likelier than usual.", "Spin–orbit coupling, left out unless a result names it, is strong in At. In our r²SCAN tests it raised four astatides' formation energies by 0.2 eV per At atom, lowered KAtF₄'s by as much, and narrowed the astatides' gaps by up to 0.9 eV."], "values": {"band_gap_eV": 4.78, "gap_type": "direct", "valence_top_at": "Γ", "conduction_bottom_at": "Γ", "least_direct_gap_eV": 4.78, "band_gap_with_spin_orbit_eV": 4.07, "least_direct_gap_with_spin_orbit_eV": 4.07}, "structure": {"cell": {"a": 8.976, "b": 15.542, "c": 8.969, "beta": 109.58}, "sites": [["Cs", "4i", 0.2635, 0, 0.7442], ["Cs", "8j", 0.239, 0.3256, 0.7413], ["At", "2a", 0, 0, 0], ["Br", "2d", 0, 0.5, 0.5], ["Br", "4g", 0, 0.3319, 0], ["Br", "4h", 0, 0.1607, 0.5]], "relaxed_in": "r²SCAN+rVV10", "starting_structure": "a guess, made by putting other elements into another crystal's structure, with its cell estimated from like compounds, by learned potentials and a fit to DFT's volumes"}, "ground_state": {"method": "r²SCAN+rVV10", "program": "dft", "energy_above_hull_meV_per_atom": 49, "band_gap_eV": 4.23, "band_gap_with_spin_orbit_eV": 3.57, "magnetic_order": "none"}, "run_times": {"this_property": ["HSE06 single point with band energies (12 atoms, 12 k-points, bands at 5 k-points): 39 s on 16 vCPUs (Intel Xeon).", "HSE06 single point (12 atoms, 8 k-points): 19 s on 16 vCPUs (Intel Xeon).", "HSE06+SOC single point (12 atoms, 8 k-points): 8.2 min on 16 vCPUs (Intel Xeon).", "Together these used 2.5 vCPU-hours."]}}